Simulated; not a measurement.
{"formula": "ZnMoO4", "space_group": "P2/c", "property": "surface energy and band edges", "of": {"face": "(0 1 0)", "termination": "2 O, with Zn at 0.37 Å beneath it as cut"}, "method": {"name": "r²SCAN on a slab, with HSE06 for the band edges that are marked so", "program": "dft", "known_error": "In our tests on ten faces, ionisation energies were on average 0.4 eV off in HSE06 and 0.8 in r²SCAN, and up to 1.1 and 1.7 too low (MgO), and seven faces' affinities 0.3 and 0.4 eV off on average, and up to 0.9 and 1.2; the surface energy is untested."}, "notes": ["The cut breaks 17.6 Zn–O (2.25 Å) bonds per nm², for the two new faces together.", "The slab is bare and stoichiometric. A learned potential (PET-OMat) chose its cut and starting positions, from which r²SCAN relaxed it, with its middle held. A reconstruction may have been missed.", "The remaining notes are on the crystal's structure and ground state.", "The gap in r²SCAN is typically 20 to 30% too narrow, by our tests."], "values": {"surface_energy_J_per_m2": 0.4, "ionisation_energy_eV": 7.3, "electron_affinity_eV": 4.77, "ionisation_energy_hse06_eV": 8.04, "electron_affinity_hse06_eV": 4.48, "gap_at_face_eV": 2.53, "tensile_surface_stress_averaged_over_directions_N_per_m": 1.0, "outer_atoms_move_out_from_slab_middle_A": {"O": 0.03}}, "structure": {"cell": {"a": 4.677, "b": 5.742, "c": 4.869, "beta": 90.12}, "sites": [["Zn", "2e", 0, 0.1873, 0.25], ["Mo", "2f", 0.5, 0.6898, 0.25], ["O", "4g", 0.2444, 0.1233, 0.5942], ["O", "4g", 0.2825, 0.3945, 0.0598]], "relaxed_in": "r²SCAN", "starting_structure": "a calculated one from the Materials Project", "slab": {"atoms": 36, "thickness_A": 17.2, "surface_cell": {"a": 4.68, "b": 4.87, "gamma": 90.1}}}, "ground_state": {"method": "r²SCAN", "program": "dft", "energy_above_hull_meV_per_atom": 0, "magnetic_order": "none"}, "run_times": {"this_property": ["The learned potential PET-OMat, first guess at the structure, which DFT may not use (12 atoms): 7 s on 4 vCPUs (Intel Xeon).", "The learned potential PET-OMat, screening and relaxations of candidate slabs, 3 runs (at most 128 atoms): from 2.3 min (1 face) to 5.5 min (14 faces) on 16 vCPUs, summing to 12 min.", "r²SCAN relaxation in a fixed cell (24 atoms, 16 k-points, cell with vacuum, 5 steps): 19 s on 4 vCPUs (Intel Xeon 6975P-C).", "r²SCAN relaxation in a fixed cell, 5 runs (cell with vacuum): from 13 s (36 atoms, 16 k-points, 4 steps) to 60 s (120 atoms, 6 k-points, 8 steps) on 16 vCPUs (AMD EPYC), summing to 2.6 min.", "r²SCAN single point, 6 runs: from 6 s (12 atoms, 81 k-points) to 22 s (48 atoms, 4 k-points, cell with vacuum) on 4 vCPUs, summing to 76 s.", "r²SCAN single point, 6 runs (cell with vacuum): from 10 s (48 atoms, 9 k-points) to 1.8 min (72 atoms, 12 k-points) on 16 vCPUs, summing to 4.0 min.", "r²SCAN single point with band energies, 3 runs (cell with vacuum): from 23 s (36 atoms, 25 k-points, bands at 38 k-points) to 2.1 min (120 atoms, 12 k-points, bands at 22 k-points) on 16 vCPUs (AMD EPYC), summing to 3.1 min.", "r²SCAN single point with band energies, 2 runs (12 atoms, bands at 1 k-point): 5 s (72 k-points) and 5 s (54 k-points) on 4 vCPUs (AMD EPYC).", "HSE06 single point with band energies (12 atoms, 72 k-points, bands at 3 k-points): 23 s on 16 vCPUs (AMD EPYC).", "HSE06 single point, 3 runs (cell with vacuum): from 58 s (24 atoms, 9 k-points) to 1.7 h (72 atoms, 6 k-points) on 16 vCPUs (AMD EPYC), summing to 1.8 h.", "Together these used 35 vCPU-hours.", "These runs were for 3 cuts of its faces together."]}}